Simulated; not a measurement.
{"formula": "Zr2BS", "space_group": "R-3m", "property": "Bader charges", "method": {"name": "r²SCAN, with Bader's analysis of the density", "program": "our DFT code", "known_error": "In our tests on over 100 crystals, our DFT code's and VASP's mean charges of an element differed by 0.01 e in the median, and by about 0.3 e at most, in perchlorates, where our DFT code's match a calculation with all the electrons."}, "notes": ["A Bader charge is not an oxidation state: in a salt it's usually smaller, and in an alloy it also counts how the atoms share the space.", "Our own script averages the atoms' charges, and gives any maximum of the density on a bond between two like atoms of a non-metal or metalloid to those atoms.", "Electrons between the atoms, as in an electride, count as an atom's unless the density has a maximum there."], "caution": "The crystal's structure or ground state is in some doubt; see the notes after the results.", "values": {"mean_charges_e": {"Zr": 1.75, "B": -2.09, "S": -1.41}, "mean_basin_volumes_Å3": {"Zr": 13.3, "B": 17.2, "S": 22.0}}, "structure": {"cell": {"a": 3.538, "c": 18.249}, "sites": [["Zr", "6c", 0, 0, 0.2627], ["B", "3a", 0, 0, 0], ["S", "3b", 0, 0, 0.5]], "relaxed_in": "r²SCAN", "starting_structure": "a calculated one from the Alexandria database"}, "ground_state": {"method": "r²SCAN", "program": "our DFT code", "energy_above_hull_meV_per_atom": 23, "magnetic_order": "none"}, "notes_on_the_results": {"notes": ["The remaining notes are on the crystal's structure and ground state.", "The crystal lies 23 meV per atom above another structure of this formula, one from OQMD in space group P6_3/mmc."]}, "run_times": {"this_property": ["Our DFT code, r²SCAN single point with Bader charges (4 atoms, 4,000 k-points): 15 s on 4 vCPUs (AMD EPYC)."]}}